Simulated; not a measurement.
{"formula": "Ca2ScGaTe5", "space_group": "Cmc2_1", "property": "spin–orbit splittings at the band edges", "method": {"name": "r²SCAN with spin–orbit coupling", "program": "dft", "known_error": "In our tests on 11 semiconductors with no atom heavier than tellurium, r²SCAN's split-off energies were typically 5% under the measured ones (in Carrier and Wei, arXiv:cond-mat/0403409), while its gaps are usually too narrow, and its spin splittings have had only one test against measurement (Sakano et al., arXiv:1205.3005)."}, "notes": ["The bands, and so the gap, were made self-consistent with spin–orbit coupling, with no atom moved.", "Coordinates of k are in the reciprocal axes of the conventional cell.", "The remaining notes are on the crystal's structure and ground state.", "Without spin–orbit coupling, a narrow gap in r²SCAN+rVV10 of a compound of Sb, Te, Hg or Tl can be too wide as well as too narrow.", "With spin–orbit coupling a gap in r²SCAN+rVV10 is usually too narrow, so it needn't be nearer the real one than the gap without."], "caution": "Some of these results are doubtful; see the notes after them.", "structure": {"cell": {"a": 4.19, "b": 19.127, "c": 13.39}, "sites": [["Ca", "4a", 0, 0.119, 0], ["Ca", "4a", 0, 0.1279, 0.3561], ["Sc", "4a", 0, 0.2056, 0.6529], ["Ga", "4a", 0, 0.4397, 0.2441], ["Te", "4a", 0, 0.0466, 0.6273], ["Te", "4a", 0, 0.2903, 0.004], ["Te", "4a", 0, 0.3091, 0.3107], ["Te", "4a", 0, 0.3553, 0.6746], ["Te", "4a", 0, 0.4971, 0.9115]], "relaxed_in": "r²SCAN+rVV10", "starting_structure": "a calculated one from the Alexandria database"}, "values": {"r²SCAN_gap_without_the_coupling_eV": 0.97, "r²SCAN_gap_with_the_coupling_eV": 0.74, "valence_top_at": "Γ", "conduction_bottom_at": "near k = (0, 0.92, 0)", "valence_spin_splitting_meV": 0, "valence_spin_splitting_coefficient_α_eV_Å": 0.09, "conduction_spin_splitting_meV": 4, "conduction_spin_splitting_coefficient_α_eV_Å": 0.35}, "ground_state": {"method": "r²SCAN+rVV10", "program": "dft", "energy_above_hull_meV_per_atom": 53, "magnetic_order": "none"}, "notes_on_the_results": {"notes": ["Without the coupling, the valence edge at Γ has three levels within 118 meV. With it, the second pair of levels there lies 70 meV lower than the first, and the third 482 meV lower. The closest fit to one threefold level has a split-off energy of 437 meV. That doesn't count as a value, since without the coupling another level lies only 293 meV beyond them, and may be among those pairs.", "Without the coupling, the conduction edge isn't a threefold level that lies clear of the other bands, so it gets no split-off energy.", "Spins at the valence edge: the band's two branches lie within 1 meV of each other. Near Γ they part by 2αk, with a linear coefficient α of 0.09 eV Å along [1 0 0], 0.06 along [0 1 0], and next to nothing at right angles to both. The spins keep mostly to one axis, along [0 1 0]. Their component along it makes up 98% of their squared length, with each direction of k weighted by its splitting squared. But the spin–orbit field that splits the branches keeps less to one axis than the spins do, since they follow it more fully along some axes than along others. The field's share, which is the largest α² over the sum of α² along α's three principal axes, is 71%, and counts as the overall share. Rashba's pattern makes up 35% of the spins' squared length, with the same weights.", "Spins at the conduction edge: the band's two branches lie 4.4 meV apart. The edge lies 0.027 Å⁻¹ from the zone-boundary point k = (0, 1, 0), where time reversal makes them meet, and 1.3 meV lower than the band there. Near that point they part by 2αk, with a linear coefficient α of 0.35 eV Å along [1 0 0], 0.08 along [0 1 0], and next to nothing at right angles to both. The edge's offset is partly in a direction with less splitting, and parts the levels only as 0.006 Å⁻¹ would at the largest α. The spins keep mostly to one axis, along [0 1 0]. Their component along it makes up 95% of their squared length, with each direction of k weighted by its splitting squared. Rashba's pattern makes up 72% of the spins' squared length, with the same weights."]}, "run_times": {"this_property": ["r²SCAN single point, 2 runs (18 atoms): 19 s (20 k-points) and 53 s (80 k-points) on 4 vCPUs.", "r²SCAN single point with band energies, 2 runs (18 atoms, 80 k-points): 12 s (bands at 8 k-points) and 33 s (bands at 69 k-points) on 16 vCPUs (AMD EPYC).", "r²SCAN+SOC single point with band energies (18 atoms, 40 k-points, with a search for the band edges over many further k-points): 2.9 min on 16 vCPUs (Intel Xeon).", "Together these used 63 vCPU-minutes."]}}